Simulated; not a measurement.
{"property": "adsorption energy", "adsorbate": "CH3", "adsorbate_name": "methyl radical", "adsorbate_formula": "CH3", "surface": "bare cubic TaN(100), distorted", "series": ["Adsorption of CHx on bare cubic TaN(100), distorted, changing the number of H", "Adsorption of the radicals CH3, NH2, OH and F on bare cubic TaN(100), distorted, changing the element"], "definition": "The energy of the slab with one adsorbate, less those of the relaxed clean slab and the free adsorbate, so that a negative one means binding. It has no zero-point, thermal or spin–orbit term.", "method": "Plane-wave PAW DFT, with a dipole correction and Gaussian smearing of 0.2 eV, extrapolated to none. r²SCAN+rVV10 relaxed the slabs at a cutoff of 570 eV with a Γ-centred 3×3 mesh. rev-vdW-DF2, vdW-DF2 and RPBE each relaxed the lowest structure and its references again, with no search of its own (so a looser form may be lower in it) and with the slab scaled to its own lattice, at 510 eV (570 for vdW-DF2). The free adsorbate is in a box, at Γ with 0.01 eV of smearing. The DFT code's cutoffs are the middle of a smooth edge, and its single points have its search for lower electronic states. The slab's runs have no spin, and that with the adsorbate was tested for a magnetic state.", "slab": "The slab was cut from the bulk crystal, with 3 atomic layers. The lowest is held at the bulk's places. The best arrangements from annealing with the learned potential PET-MAD-S were at most 0.01 eV lower in DFT. Its cell has 48 Ta and 48 N, and one adsorbate on one side, which is 0.65 per nm².", "search": "The learned potential PET-MAD with D3 and another learned potential proposed poses from 208 starts and 48 further moves. DFT took a few steps in 9 trials, and went on to relax 4. The search was for the whole molecule, and didn't look for its reactions, whose products may lie much lower. Starts were put in contact, so a barrier may lie between the gas and a structure here.", "known_errors": "Against 5 measured energies of small molecules on RuO₂, IrO₂ and TiN, r²SCAN+rVV10 failed our check. It missed them by 0.47 eV on average (41% of their mean), mostly binding too strongly. The other methods' errors in the energies were 31% in rev-vdW-DF2, 17% in vdW-DF2 and 36% in RPBE. Against the RPA on its own structures, on Cu, Ru, Mo and TiN, r²SCAN+rVV10 bound molecules more strongly by 0.42 eV on average (44%, in 38 cases), and atoms and radicals by 0.45 eV (12%, in 17). rev-vdW-DF2 did so by 21% and 13%. In 70 random cases, two searches that were at least as thorough as this one differed by over 0.05 eV in five (by up to 1.2 eV, or about 50%), and in a sixth only one of them found a minimum with the molecule whole. So a lower structure is missed in a few per cent or more. In 25 cases, 1.3 to 2 times the area moved the energy by 0.02 eV on average (1%), and 0.19 at most. On ten metallic faces two more held layers moved CO's and O's energies by 0.06 eV on average (2%), and by 0.13 at most. ", "notes": ["Real cubic TaN has vacancies. This perfect, thin slab distorts, which lifts one top N in four and lowers the energy by about 0.17 eV for each top Ta. That pattern is this cell's, not a measured one, and an adsorbate can change it.", "The energies here count from a higher, metastable form."], "adsorption_energy_eV": {"r²SCAN+rVV10": -2.55, "rev-vdW-DF2": -2.58, "vdW-DF2": -2.36, "RPBE": -2.14}, "agreement": "The 4 functionals agree on the sign. They span 0.44 eV, or 17% of r²SCAN+rVV10's value.", "in_r²SCAN+rVV10": {"geometry": {"about": "A bond here is a distance within 0.4 Å of the sum of two covalent radii, or 0.3 Å with H.", "binding": "Its C is bonded to 1 Ta of the surface.", "bonds_to_the_surface": {"adsorbate C (which had bonds to 3 H) to surface Ta (which had 5 N among its neighbours)": {"ang": [2.2], "bond_index_ICOBI": [0.79]}}, "height_of_its_lowest_C_over_the_outermost_N_ang": 1.75, "its_most_changed_bonds_free_and_adsorbed_ang": {"C–H": [[1.078, 1.098], [1.078, 1.096], [1.078, 1.095]]}, "angles_free_and_adsorbed_deg": {"at its bonded C": [[120.0, 120.0, 120.0], [107.0, 107.0, 107.5]]}, "largest_move_in_the_slab_but_for_H_ang": {"N": 0.25}, "shortest_distance_to_its_periodic_images_ang": 10.67}, "parts_of_the_energy_eV": {"straining_the_slab": 0.41, "straining_the_adsorbate": 0.42, "joining_the_two_in_those_shapes": -3.38}, "rVV10's_term_within_the_whole_eV": -0.15, "bader_charges_e": {"net_on_the_adsorbate's_atoms": -0.52, "at_its_closest_bonds_before_and_after": {"adsorbate C (which had bonds to 3 H)": [-0.1, -0.42], "surface Ta (which had 5 N among its neighbours)": [1.81, 2.11]}}, "dipole_of_the_free_adsorbate_debye": 0.0, "work_function_clean_and_covered_eV": [3.35, 3.53], "d_band_centre_of_the_clean_site_from_the_fermi_level_eV": {"Ta": 0.54}, "moments_muB": {"free_adsorbate": 1.0, "clean_slab": 0.0, "slab_with_the_adsorbate": 0.0, "of_which_on_the_adsorbate_by_hirshfeld": 0.0}, "vibrations": {"about": "Harmonic and unscaled. The slab is fixed. Modes against the surface are rough, and those under 100 cm⁻¹ aren't listed.", "free_per_cm": [3295, 3294, 3111, 1401, 1401, 552], "adsorbed_per_cm": [3057, 3042, 2968, 1430, 1421, 1188, 644, 615, 474, 176, 149], "change_of_zero_point_energy_on_adsorption_eV": 0.13}, "structure": {"about": "In Å, from the slab's nearest atom, with z along the outward normal.", "cell_ang": [[12.409, 0.0, 0.0], [0.0, 12.409, 0.0], [0.0, 0.0, 22.0]], "adsorbate": ["C 0.13 0.14 2.19", "H 0.96 -0.47 2.56", "H -0.78 -0.22 2.69", "H 0.31 1.16 2.54"], "nearest_atoms_of_the_slab": ["Ta 0.00 0.00 0.00", "N -1.44 -1.59 0.25", "N 1.61 1.59 -0.05", "N 1.65 -1.55 -0.09", "N -1.55 1.57 0.11", "Ta -0.06 3.18 -0.20", "Ta -2.94 -0.10 -0.19", "Ta 3.29 0.08 -0.20", "Ta -0.02 -3.14 -0.21", "N -1.47 4.66 0.50"]}}, "as_the_other_functionals_relaxed_it": {"rev-vdW-DF2": {"lattice_longer_by_percent": 0.4, "bond_from_its_C_to_Ta_ang": 2.21}, "vdW-DF2": {"lattice_longer_by_percent": 2.9, "bond_from_its_C_to_Ta_ang": 2.24, "note": "Relaxed again without the adsorbate, its slab ended 0.05 eV below its first form in this functional, and its energies count from that lower one."}, "RPBE": {"lattice_longer_by_percent": 1.2, "bond_from_its_C_to_Ta_ang": 2.24}}, "orbital_levels_from_the_vacuum_eV": {"about": "An empty level within 1.2 eV of the vacuum is left out.", "r²SCAN+rVV10": {"free_adsorbate": {"highest_filled": -5.86, "lowest_empty": -2.01}}}, "runs_below": "They are those on the slab with its adsorbate, and any that ran out of memory. The references' had like inputs, and are left out with their warnings. The first steps were stopped after six on purpose, which the DFT code can call a failure.", "run_times": ["run in the DFT code that needed more memory, 16 runs: 147 to 448 s each on 8 vCPUs (AMD EPYC, Intel Xeon).", "relaxations with a learned potential, and not DFT (100 atoms): 14 s on one shared H100.", "search for poses with the learned potential PET-MAD-S 1.6.0 and D3 (100 atoms): 512 s on 16 vCPUs (AMD EPYC).", "r²SCAN+rVV10 first steps from several poses in the DFT code, 3 runs (100 atoms): 433 to 2,963 s each on 16 vCPUs (AMD EPYC, Intel Xeon).", "r²SCAN+rVV10 relaxation, 4 runs (100 atoms): 595 to 1,075 s each on 16 vCPUs (Intel Xeon).", "r²SCAN+rVV10 forces at displaced structures, for vibrations, in the DFT code (100 atoms): 4,161 s on 16 vCPUs (AMD EPYC).", "run in the DFT code that needed more memory: 1,296 s on 16 vCPUs (Intel Xeon).", "r²SCAN+rVV10 single point (100 atoms): 4,026 s on 32 vCPUs (AMD EPYC).", "rev-vdW-DF2 relaxation (100 atoms): 908 s on 16 vCPUs (Intel Xeon).", "rev-vdW-DF2 single point (100 atoms): 132 s on 16 vCPUs (AMD EPYC).", "vdW-DF2 relaxation (100 atoms): 1,466 s on 16 vCPUs (Intel Xeon).", "vdW-DF2 single point (100 atoms): 389 s on 16 vCPUs (Intel Xeon).", "RPBE relaxation (100 atoms): 849 s on 8 vCPUs (AMD EPYC).", "RPBE single point (100 atoms): 349 s on 16 vCPUs (Intel Xeon)."]}